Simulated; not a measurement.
{"formula": "Y4Ga2O9", "space_group": "P2_1/c", "property": "point defect", "of": {"defect": "interstitial H"}, "method": {"name": "r²SCAN supercell at one k-point, searched from several starting structures in PBEsol, corrected for its size, and set against HSE06's band edges", "program": "VASP 6.6.1, with our DFT code for the band edges and the permittivity, and pydefect 0.10.1 for the correction", "known_error": "Hydrogen's levels were 0.07 eV from measured ones on average in eight semiconductors, though in wide gaps it came out deep where a shallow state is also seen; formation energies were 0.5 eV off for Schottky and Frenkel pairs, nearly all in halides, and a like calculation of neutral oxygen vacancies was 0.8 eV off."}, "notes": ["Charges from +1 to −1 were calculated, in a supercell of 120 atoms whose images lie 11.4 Å apart. There, at one mean-value k-point, away from Γ, VASP relaxed eleven defect structures with PBEsol, and then, with r²SCAN, the best at each charge that the defect held. A relaxation stops, often at its first step in the second functional, once it is predicted to gain under 4 meV more in the first or 8 meV in the second, and that gain is counted. One that runs out of steps may have up to 50 meV left. The size correction (after Kumagai and Oba) uses a static permittivity of 12.8 to 14.7 by axis.", "Only its likeliest places were calculated, so a lower one may have been missed. Only the nearest neighbours are listed, so longer bonds may be left out. HSE06 often makes so wide a gap too narrow, by a few tenths of an eV or, in the widest, by over 2 eV, so levels may lie further from one edge or both than is given, and one just inside the true gap may be missed. The edges' error also passes into the formation energies of charged states, and of those with a shallow or localised carrier.", "The remaining notes are on the crystal's structure and ground state.", "The gap in r²SCAN is typically 20 to 30% too narrow, by our tests."], "values": {"host_band_gap_eV": 5.34, "stable_charges": [1, -1], "transition_levels": [{"charges": "+1/-1", "above_valence_band_eV": 3.45, "below_conduction_band_eV": 1.89}], "formation_energy_with_fermi_level_at_valence_band_top_eV": {"+1": -2.16, "0": 2.23, "-1": 4.74}, "formation_energy_with_fermi_level_in_mid_gap_eV": 0.51, "growth_for_these_energies": {"favours_the_defect": "most", "chemical_potentials_from_elements_at_0_K_eV": {"H": -0.71}, "in_equilibrium_with": ["H₂ gas at 1000 K and 1 bar"]}}, "structure": {"cell": {"a": 7.359, "b": 10.535, "c": 11.307, "beta": 107.87}, "sites": [["Y", "4e", 0.0841, 0.115, 0.4095], ["Y", "4e", 0.236, 0.6183, 0.7201], ["Y", "4e", 0.2741, 0.1001, 0.7995], ["Y", "4e", 0.4079, 0.6309, 0.058], ["Ga", "4e", 0.0851, 0.6729, 0.3914], ["Ga", "4e", 0.4463, 0.1678, 0.1209], ["O", "4e", 0.0251, 0.5149, 0.3266], ["O", "4e", 0.0351, 0.2345, 0.7478], ["O", "4e", 0.1179, 0.7393, 0.5455], ["O", "4e", 0.1882, 0.0058, 0.6052], ["O", "4e", 0.3136, 0.2356, 0.9719], ["O", "4e", 0.3213, 0.7315, 0.387], ["O", "4e", 0.3342, 0.0009, 0.3915], ["O", "4e", 0.4333, -0.0018, 0.141], ["O", "4e", 0.4783, 0.2467, 0.7688]], "relaxed_in": "r²SCAN", "starting_structure": "a calculated one from the Materials Project"}, "ground_state": {"method": "r²SCAN", "program": "our DFT code", "energy_above_hull_meV_per_atom": 29, "magnetic_order": "none"}, "notes_on_the_results": {"notes": ["Aligned by the mean electrostatic potential, HSE06's valence-band top lies 0.76 eV below r²SCAN's, and its conduction-band bottom 0.31 eV above r²SCAN's, whose gap is 4.26 eV with the supercell's settings. Unless it is said below, a deep level stays put while those edges move, so its depth changes by that edge's shift.", "The level (+1/−1) takes more than one electron at once (negative U), and there the charge 0 lies 0.94 eV higher.", "At a charge of +1, it has 1 O at 1.09 Å, and one O atom has moved 1.4 Å towards it. At a charge of −1, it has 2 Ga at 1.69 to 1.75 Å.", "H₂ is taken as no richer than at 1000 K and 1 bar, and all else is at 0 K. Steam and hydrogen's other gaseous compounds are counted only as solids at 0 K, so in a crystal that hydrogen reduces easily the true formation energy is higher. With the Fermi level less than 2.16 eV above the valence-band top, or less than 0.60 eV below the conduction-band bottom, its energy is below zero, so it would form until it had pushed the Fermi level back."]}, "run_times": {"this_property": ["Our DFT code, r²SCAN single point (60 atoms, 12 k-points): 13 s on 16 vCPUs (Intel Xeon).", "Our DFT code, HSE06 single point with band energies (60 atoms, 6 k-points, bands at 1 k-point): 2.7 min on 32 vCPUs (Intel Xeon).", "Our DFT code, r²SCAN single point with band energies (60 atoms, 24 k-points, bands at 4 k-points): 22 s on 16 vCPUs (Intel Xeon).", "Our DFT code, r²SCAN DFPT Γ-point phonons, permittivity and Born charges with their ground state (60 atoms, 12 k-points, further k-points of its own for the field's response): 8.4 min on 16 vCPUs (Intel Xeon).", "pydefect, finite-size charge corrections, 11 runs: 2 to 4 s each on 4 vCPUs (AMD EPYC), summing to 33 s.", "Its runs, timed or not, include those on the perfect crystal, and any on an element, but not those behind its hull of competing phases."]}}